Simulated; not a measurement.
{"formula": "TbGa2", "space_group": "P6/mmm", "property": "plasma frequency and Fermi velocity", "method": {"name": "r²SCAN", "program": "Our DFT code and BoltzTraP2 26.3.1", "known_error": "In our tests on 28 metals, its plasma frequencies missed the measured ones by 13% in the median and were mostly too high, most of all in the magnets Fe and FeSn, at 1.7 and 2.6 times the measured."}, "notes": ["BoltzTraP2 interpolated the bands from 270 irreducible k-points. The sums over the Fermi surface are at 300 K, without spin–orbit coupling. The plasma frequency is Drude's, unscreened. All electrons are taken to have one mean free path λ, which isn't calculated. Correlations that make electrons heavier are left out.", "The remaining notes are on the crystal's structure and ground state.", "Tb is calculated as trivalent, with its 4f electrons held in the core, so their moment and levels are left out. Its PAW file is pslibrary's, regenerated with an added f projector that was set by agreement with VASP."], "values": {"plasma_frequency_eV": 4.84, "rms_fermi_velocity_1e5_m_per_s": 7.14, "resistivity_times_mean_free_path_1e-16_ohm_m2": 15.5, "lowest_plasma_frequency_eV": 4.29, "highest_plasma_frequency_eV": 5.1, "resistivity_times_mean_free_path_along_best_axis_1e-16_ohm_m2": 14.4, "resistivity_times_mean_free_path_along_worst_axis_1e-16_ohm_m2": 18.2}, "structure": {"cell": {"a": 4.178, "c": 4.134}, "sites": [["Tb", "1a", 0, 0, 0], ["Ga", "2d", "1/3", "2/3", 0.5]], "relaxed_in": "r²SCAN", "starting_structure": "a measured one from the Crystallography Open Database"}, "ground_state": {"method": "r²SCAN", "program": "our DFT code", "energy_above_hull_meV_per_atom": 0, "magnetic_order_without_4f_moments": "none"}, "notes_on_the_results": {"notes": ["The plasma frequency is 5.10 eV in the ab plane and 4.29 along c, with a root mean square of 4.84.", "The resistivity times λ is 14.4 × 10⁻¹⁶ Ω m² in the ab plane and 18.2 along c, with a harmonic mean of 15.5."]}, "run_times": {"this_property": ["Our DFT code, r²SCAN single point with band energies, 3 runs (3 atoms, 10×10×10 k-mesh): from 7 s (bands at 96 k-points) to 10 s (bands at 320 k-points) on 4 vCPUs (AMD EPYC), summing to 24 s.", "BoltzTraP2, band interpolation and Boltzmann transport, 2 runs (3 atoms, 3 bands): 5 s (96 irreducible k-points) and 6 s (270 irreducible k-points) on 4 vCPUs (AMD EPYC).", "Together these used 2.3 vCPU-minutes."]}}